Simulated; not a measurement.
{"formula": "Rb4PtSi2O7", "space_group": "P-1", "property": "band gap under pressure", "method": {"name": "r²SCAN, from cells of slightly less and more volume with the shape and atoms relaxed, at 0 K", "program": "dft", "known_error": "In our tests of r²SCAN on nine mostly stiff crystals without moments, the gap's dE/d ln V was on average 1.0 eV from the measured one and its dE/dP 7 meV per GPa, though a soft crystal's error per GPa can be many times that."}, "notes": ["The slopes leave out spin–orbit coupling, which can change them.", "The remaining notes are on the crystal's structure and ground state.", "In our tests on compounds of Rh, Ir, Pd, Pt or Au with oxygen or a halogen, the gap in r²SCAN was typically 30 to 50% narrower than HSE06's, which may itself be too wide.", "With spin–orbit coupling a gap in r²SCAN is usually too narrow, so it needn't be nearer the real one than the gap without."], "caution": "Some of these results are doubtful; see the notes after them.", "structure": {"cell": {"a": 6.221, "b": 7.244, "c": 7.199, "alpha": 114.65, "beta": 98.5, "gamma": 107.97}, "sites": [["Rb", "2i", 0.1741, 0.4134, 0.785], ["Rb", "2i", 0.4416, 0.9581, 0.727], ["Pt", "1a", 0, 0, 0], ["Si", "2i", 0.2904, 0.4296, 0.283], ["O", "1h", 0.5, 0.5, 0.5], ["O", "2i", 0.0294, 0.272, 0.2761], ["O", "2i", 0.3054, 0.6471, 0.2712], ["O", "2i", 0.3278, 0.2435, 0.0732]], "relaxed_in": "r²SCAN", "starting_structure": "a guess, made by putting other elements into another crystal's structure, and relaxing or resizing it with learned potentials"}, "values": {"gap_slope_with_pressure_meV_per_GPa": 20.8, "gap_slope_with_log_volume_eV": -0.73, "least_direct_gap_slope_with_log_volume_eV": -0.82, "hydrostatic_bulk_modulus_GPa": 35.3}, "ground_state": {"method": "r²SCAN", "program": "dft", "energy_above_hull_meV_per_atom": 2, "band_gap_eV": 2.94, "band_gap_with_spin_orbit_eV": 2.83, "magnetic_order": "none"}, "notes_on_the_results": {"notes": ["With 2% less and more volume (steps of 0.02 in ln V), and the shape and atoms relaxed, the pressure changes by +0.74 and −0.67 GPa, which is a bulk modulus of 35.3 GPa. Each 1% of volume changes a by 0.30%, b by 0.37% and c by 0.51%, and the angles too.", "The r²SCAN gap changes by +14 meV when squeezed and by −15 meV when stretched, so dE/d ln V is −0.73 eV and dE/dP is 20.8 meV per GPa.", "The least direct gap changes by +16 meV when squeezed and by −17 meV when stretched, so its dE/d ln V is −0.82 eV and its dE/dP is 23.3 meV per GPa.", "A slope of under 1 eV in the volume is within the method's error, so even its sign is unsure."]}, "run_times": {"this_property": ["r²SCAN relaxation in a fixed cell, 11 runs (14 atoms, 150 k-points): from 15 s to 38 s (both of those: 5 steps) on 16 vCPUs, summing to 4.6 min.", "r²SCAN single point with band energies, 3 runs (14 atoms, 45 k-points, bands at 70 k-points): 8 to 14 s each on 16 vCPUs (Intel Xeon), summing to 35 s.", "Together these used 83 vCPU-minutes."]}}